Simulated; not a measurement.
{"formula": "Li2Sn5", "space_group": "P4/mbm", "property": "optical response and colour of a metal", "method": {"name": "r²SCAN", "program": "dft", "known_error": "In our tests on 21 metals, its reflectance near 633 nm missed the measured one by 4 percentage points in the median, but by 19 to 28 in copper, TiN and AuAl₂, and in an earlier test by 38 in VN."}, "notes": ["The spectrum is that of independent particles, without local fields or spin–orbit coupling. The free electrons' damping isn't calculated, but taken as 0.1 eV. The transitions between bands are smeared by 0.1 eV, and their lifetimes, which would smooth peaks and dips, are left out.", "A reflectance is a flat surface's at normal incidence, and the colour is that of its mirror reflection in daylight. They and ε are means over polarisations. The film is free-standing and has that mean ε, and the sunlight is AM1.5G. The sphere is far smaller than the wavelength, and a value for a range is a mean over photon energy.", "The lowest plasmon is taken as the first energy at which ε₁ rises through zero with an ε₂ under 2, or under 5 if that zero is sharp. The strongest peak of energy loss can lie far higher. Over 8 eV ε₁ often grazes zero, so the plasmon can be many eV wide, and another zero could have counted. Its energy hasn't been tested against measurement.", "The remaining notes are on the crystal's structure and ground state.", "r²SCAN puts grey tin, the reference for Sn, about 0.1 eV per atom too far below white tin, the metal (against the real difference in Mehl et al., arXiv:2010.07168). So a metal's formation energy can be about 0.1 eV too high for each Sn atom, as our fit to measured intermetallics also finds, with a wide scatter. That changes its energy above the hull only where elemental Sn is a competing phase."], "values": {"unscreened_plasma_energy_of_free_electrons_eV": 7.64, "least_unscreened_plasma_energy_over_polarisations_eV": 7.56, "polarisation_of_plasmon_and_onset": "none, as they are those of the mean ε", "lowest_plasmon_eV": 14.14, "interband_onset_eV": null, "reflectance_percent": {"450 nm": 88, "550 nm": 88, "633 nm": 87, "650 nm": 87}, "permittivity_at_633_nm": {"ε1": -34, "ε2": 17}, "interband_ε2": {"0.5 eV": 112, "0.75 eV": 88, "1 eV": 53, "1.25 eV": 36, "1.5 eV": 26, "2 eV": 15, "3 eV": 3.1, "5 eV": 6.4}, "plasmonic_quality_−ε1/ε2_at_633_nm": 2.0, "colour_CIELAB": {"L*": 95, "a*": -1, "b*": 0, "C*": 1}, "sunlight_absorbed_by_an_opaque_piece_percent": 13, "daylight_through_a_10_nm_film_percent": 18, "width_of_hyperbolic_range_eV": 0.0, "absorption_of_a_small_sphere_in_water_um2_per_um3": {"400 to 700 nm": 5.7, "700 to 1350 nm": 1.5}, "mean_interband_ε2_from_800_to_2500_nm": 60}, "structure": {"cell": {"a": 10.269, "c": 3.115}, "sites": [["Li", "4g", 0.1749, 0.6749, 0], ["Sn", "2c", 0, 0.5, 0.5], ["Sn", "8j", 0.0687, 0.205, 0.5]], "relaxed_in": "r²SCAN", "starting_structure": "a measured one from the Crystallography Open Database"}, "ground_state": {"method": "r²SCAN", "program": "dft", "energy_above_hull_meV_per_atom": 37, "magnetic_order": "none"}, "notes_on_the_results": {"notes": ["The free electrons' plasma energy is 7.64 eV (7.6 across c and 7.8 along c). With the transitions between bands, the lowest plasmon lies at 14.14 eV, where the mean ε₁ rises through zero and ε₂, with the free electrons' part, is 0.13.", "Up to 8 eV, the mean ε₂ of the transitions between bands has a local peak of 6.7 at 4.9 eV. It is already over 1 at 0.3 eV, the lowest energy that is looked at, so no onset is given. A clear window, in which it stays under 1 just above the plasmon, is looked for only where the plasmon lies under 5 eV.", "At 633 nm, depending on the polarisation, it reflects 85% across c and 91% along c, a contrast of 6 points.", "Between 0.5 and 5 eV, a small sphere of it in water absorbs with its most prominent peak at 3.85 eV, where its cross-section for each volume is 107 μm² per μm³ and ε is −3.9 + 2.1i for the polarisation that absorbs most. The sphere's plasmon needs ε₁ near −3.5 and a small ε₂."]}, "run_times": {"this_property": ["r²SCAN single point with independent-particle optics (14 atoms, 180 k-points, 92 empty bands): 92 min on 4 vCPUs (AMD EPYC)."]}}